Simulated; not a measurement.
{"material": "I4/mcm Ni₂B(110) on Pnma NiGe(001)", "family": "joints between two conductors", "design": {"substrate": "NiGe", "film": "Ni2B", "fit": 1}, "method": "One abrupt interface between two stoichiometric slabs in vacuum, at 0 K, with the film strained to the substrate. Indices are on the axes of each space group's standard setting. Each crystal was relaxed beforehand in r²SCAN+rVV10 in VASP. The learned potential PET-MAD ranked its faces and endings, and with D3 chose the arrangement, and but for magnetic metals and some other magnets set the film's thinning and inner displacements and each slab's far face, which DFT holds as they are. r²SCAN+rVV10 in our DFT code (PAW, 480 eV, dipole correction) relaxed up to 6 Å on each side of the interface, and the same atoms of each slab alone, for up to three pairs of endings. The values are those of the pair with the highest work of separation less the cost of its two cuts, which is the potential's less what the bare slabs gain in DFT.", "check_against_measurements": {"summary": "The works were compared with published values for 30 pairs. The 6 pairs of solid elements, whose values rest on estimated surface energies, were 0.27 J/m² off (root mean square), but the 24 of a metal on a carbide, nitride or boride, mostly measured as liquid drops and then raised by 28% (the median by which the solid metals' calculated surface energies exceed their liquids' measured surface tensions), were 1.3 J/m² too high on average, and their differences hardly beat predicting none (1.15 against 1.26 J/m²). The work functions of 41 faces, nearly all of elements, were 0.31 eV off, and 0.11 eV too low on average. Works between other compounds, and the distance, are unchecked. About a fifth of the library was added after this comparison: most of its magnets, ordered alloys and semimetals, every crystal of over 24 atoms, and those with Pr, Nd or a noble gas.", "properties": {"work of separation": {"bar": "missed, with an error in a change of 1.18 J/m², against a bar of 0.45 and 1.44 for predicting no change", "least_change_taken_as_resolved": "1.45 J/m²"}, "contact potential": {"bar": "missed, with an error in a change of 0.41 eV, against a bar of 0.30 and 0.82 for predicting no change", "least_change_taken_as_resolved": "0.45 eV"}}}, "warnings": ["Nothing tests how far the two crystals would react in time, or whether this interface could be grown. Other faces, endings or oxygen contents can give very different values."], "substrate": {"formula": "NiGe", "space_group": "Pnma", "lattice_lengths_A": [5.315, 3.426, 5.777], "face": "(001)", "cells_in_the_ending": 1, "outer_planes_before_relaxing": "Ge, Ni at 0.6 Å, Ni at 1.3 Å, Ge at 1.9 Å", "on_the_relaxed_bare_face": "each element's outermost atom lies at a depth of 0.0 Å for Ge and 0.8 Å for Ni", "bare_work_function_eV": 4.58}, "film": {"formula": "Ni2B", "space_group": "I4/mcm", "lattice_lengths_A": [4.922, 4.922, 4.195], "face": "(110)", "cells_in_the_ending": 1, "outer_planes_before_relaxing": "Ni₂, Ni at 1.2 Å, B₂ at 1.7 Å, Ni at 2.3 Å", "on_the_relaxed_bare_face": "each element's outermost atom lies at a depth of 0.0 Å for Ni and 1.6 Å for B", "note": "The lattice lengths are the unstrained crystal's, and the bare levels the strained film's.", "bare_work_function_eV": 4.76}, "fit": "5 cells of Ni₂B(110) on 4 of NiGe(001), with [1-10] along [010], in 72.8 Å² and 184 atoms; the film is strained by +1.4% and −1.6% in the plane and +0.1% along its normal", "values": {"work_of_separation_J_per_m2": 3.62, "shortest_distance_across_A": 2.27, "contact_potential_eV": 0.18}, "standard_errors": {}, "definitions": {"work_of_separation_J_per_m2": "The energy to part the interface into two relaxed slabs, with the film still strained.", "shortest_distance_across_A": "The shortest distance between an atom of the substrate and one of the film.", "contact_potential_eV": "The film's work function less the substrate's, on the bare faces that join."}, "search": ["the learned potential PET-MAD, with D3's dispersion, relaxed 32 placings of 2 pairs of endings, and has a work of separation of 3.74 J/m² for this one", "NiGe ends, before relaxing and in one cell of its face, in Ge, Ni at 0.6 Å, Ni at 1.3 Å, Ge at 1.9 Å", "Ni₂B ends, before relaxing and in one cell of its face, in Ni₂, Ni at 1.2 Å, B₂ at 1.7 Å, Ni at 2.3 Å"], "other_endings": ["in the same DFT with Ni₂B ending in Ni, B₂ at 0.6 Å, Ni at 1.1 Å, Ni₂ at 2.3 Å, which ranks 1.05 J/m² behind: contact potential +0.16 eV and work of separation 2.56 J/m², with a bare work function of 4.74 eV for Ni₂B and Ni–Ge nearest across (its joined cell's furthest atom, of Ge, moved 0.75 Å)"], "bonding": "shortest distance across 2.27 Å (Ni–Ge, the film's atom first); contacts within 1.17 times their covalent radii and 0.7 Å of both atoms' shortest: Ni–Ge 26.1 per nm² at 2.27–2.80 Å, Ni–Ni 16.5 per nm² at 2.36–2.78 Å", "structure": {"cell_A": [[-6.851, 0.0, 0.0], [-3.426, -10.63, 0.0], [0.0, 0.0, 38.4]], "symbols": "Ge Ni Ni Ge Ge Ni Ni Ge Ge Ni Ni Ge Ge Ni Ni Ge Ge Ni Ni Ge Ge Ni Ni Ge Ge Ni Ni Ge Ge Ni Ni Ge Ge Ni Ni Ge Ge Ni Ni Ge Ge Ni Ni Ge Ge Ni Ni Ge Ge Ni Ni Ge Ge Ni Ni Ge Ge Ni Ni Ge Ge Ni Ni Ge Ni B B Ni Ni Ni Ni B B Ni Ni Ni Ni B B Ni Ni Ni Ni B B Ni Ni Ni Ni B B Ni Ni Ni Ni B B Ni Ni Ni Ni B B Ni Ni Ni Ni B B Ni Ni Ni Ni B B Ni Ni Ni Ni B B Ni Ni Ni Ni B B Ni Ni Ni Ni B B Ni Ni Ni Ni B B Ni Ni Ni Ni B B Ni Ni Ni Ni B B Ni Ni Ni Ni B B Ni Ni Ni Ni B B Ni Ni Ni Ni B B Ni Ni Ni Ni B B Ni Ni Ni Ni B B Ni Ni Ni", "substrate_atoms": 64, "positions_from_the_learned_potential_A": [[-5.99, -3.7, 6.99], [-4.28, -5.19, 7.54], [-4.28, -2.6, 8.12], [-5.99, -1.03, 8.65], [-4.28, -4.26, 9.75], [-5.99, -2.67, 10.32], [-5.99, -0.03, 10.97], [-4.28, -1.64, 11.6], [-5.97, -3.69, 12.6], [-4.28, -5.3, 13.25], [-4.28, -2.64, 13.89], [-6.0, -1.07, 14.53], [-4.27, -4.33, 15.54], [-5.8, -2.68, 16.24], [-6.16, -0.05, 16.66], [-4.29, -1.1, 17.57], [-2.56, -3.7, 6.99], [-7.71, -5.19, 7.54], [-0.85, -2.6, 8.12], [-2.57, -1.03, 8.65], [-7.7, -4.26, 9.75], [-2.57, -2.67, 10.32], [-2.57, -0.03, 10.97], [-0.86, -1.64, 11.6], [-2.59, -3.69, 12.59], [-7.7, -5.26, 13.2], [-0.86, -2.61, 13.83], [-2.56, -1.06, 14.53], [-7.7, -4.14, 15.55], [-2.73, -2.68, 16.22], [-2.42, -0.05, 16.67], [-0.84, -2.14, 17.54], [-5.99, -9.01, 6.99], [-4.28, -10.51, 7.54], [-4.28, -7.92, 8.12], [-5.99, -6.34, 8.65], [-4.28, -9.58, 9.75], [-5.99, -7.98, 10.32], [-5.99, -5.35, 10.97], [-4.28, -6.95, 11.6], [-6.0, -9.02, 12.61], [-4.28, -10.6, 13.24], [-4.28, -7.92, 13.84], [-6.04, -6.37, 14.48], [-4.29, -9.43, 15.56], [-6.19, -8.01, 16.2], [-6.07, -5.38, 16.65], [-4.27, -6.9, 16.94], [-9.42, -9.01, 6.99], [-7.71, -10.51, 7.54], [-7.7, -7.92, 8.12], [-2.57, -6.34, 8.65], [-7.7, -9.58, 9.75], [-9.42, -7.98, 10.32], [-2.57, -5.35, 10.97], [-7.71, -6.95, 11.6], [-9.41, -9.02, 12.6], [-7.7, -10.62, 13.25], [-7.7, -7.97, 13.88], [-2.52, -6.37, 14.49], [-7.71, -9.7, 15.53], [-9.2, -8.01, 16.22], [-2.47, -5.38, 16.66], [-7.68, -6.9, 17.68], [-4.25, -9.12, 31.41], [-9.39, -8.07, 30.91], [-9.39, -10.18, 30.91], [-7.67, -9.12, 30.44], [-5.42, -9.12, 29.18], [-3.08, -9.12, 29.17], [-7.67, -9.12, 28.03], [-9.39, -10.19, 27.46], [-9.39, -8.06, 27.46], [-4.25, -9.12, 26.9], [-8.84, -9.12, 25.72], [-6.51, -9.12, 25.72], [-4.25, -9.12, 24.54], [-9.39, -8.06, 23.98], [-9.39, -10.18, 23.98], [-7.68, -9.12, 23.42], [-5.41, -9.12, 22.24], [-3.1, -9.12, 22.24], [-7.68, -9.15, 21.07], [-9.39, -10.12, 20.5], [-9.4, -8.13, 20.48], [-4.25, -9.12, 19.83], [-8.85, -9.15, 18.7], [-6.52, -9.15, 18.7], [-7.68, -7.0, 31.41], [-5.96, -5.94, 30.91], [-5.96, -8.05, 30.91], [-4.25, -7.0, 30.44], [-8.84, -7.0, 29.18], [-6.51, -7.0, 29.17], [-4.25, -6.99, 28.03], [-5.96, -8.06, 27.46], [-5.96, -5.93, 27.46], [-7.68, -6.99, 26.9], [-5.41, -7.0, 25.72], [-3.09, -6.99, 25.72], [-7.68, -6.99, 24.54], [-5.96, -5.93, 23.98], [-5.96, -8.06, 23.98], [-4.25, -7.0, 23.41], [-8.85, -7.0, 22.24], [-6.5, -7.0, 22.24], [-4.25, -7.02, 21.05], [-5.96, -8.15, 20.48], [-5.95, -5.89, 20.53], [-7.68, -7.02, 19.99], [-5.5, -7.0, 18.84], [-3.01, -6.99, 18.83], [-4.25, -4.87, 31.41], [-2.54, -3.82, 30.91], [-2.54, -5.92, 30.91], [-7.67, -4.87, 30.44], [-5.42, -4.87, 29.18], [-3.08, -4.87, 29.17], [-7.67, -4.87, 28.03], [-2.54, -5.93, 27.46], [-2.54, -3.81, 27.46], [-4.25, -4.87, 26.9], [-1.99, -4.87, 25.72], [-6.51, -4.87, 25.72], [-4.25, -4.87, 24.54], [-2.54, -3.81, 23.98], [-2.54, -5.93, 23.98], [-7.68, -4.87, 23.45], [-5.41, -4.87, 22.25], [-3.1, -4.88, 22.25], [-7.68, -4.86, 21.12], [-2.56, -5.91, 20.53], [-2.56, -3.78, 20.52], [-4.25, -4.88, 19.85], [-1.97, -4.85, 18.92], [-6.57, -4.87, 18.9], [-7.68, -2.74, 31.41], [-5.96, -1.69, 30.91], [-5.96, -3.8, 30.91], [-4.25, -2.74, 30.44], [-1.99, -2.75, 29.18], [-6.51, -2.74, 29.17], [-4.25, -2.74, 28.03], [-5.96, -3.81, 27.46], [-5.96, -1.68, 27.46], [-7.68, -2.74, 26.9], [-5.41, -2.74, 25.72], [-3.09, -2.74, 25.72], [-7.68, -2.74, 24.54], [-5.96, -1.68, 23.98], [-5.96, -3.81, 23.98], [-4.25, -2.74, 23.42], [-1.99, -2.75, 22.25], [-6.51, -2.74, 22.26], [-4.26, -2.77, 21.07], [-5.95, -3.82, 20.51], [-5.95, -1.73, 20.54], [-7.67, -2.75, 19.89], [-5.45, -2.82, 18.78], [-3.05, -2.77, 18.77], [-4.25, -0.62, 31.41], [-5.96, -10.19, 30.91], [-2.54, -1.67, 30.91], [-0.82, -0.62, 30.44], [-5.42, -0.62, 29.18], [-3.08, -0.62, 29.17], [-0.82, -0.62, 28.03], [-2.54, -1.68, 27.46], [-5.96, -10.18, 27.46], [-4.25, -0.62, 26.9], [-1.99, -0.62, 25.72], [-6.51, -0.62, 25.72], [-4.25, -0.62, 24.54], [-5.96, -10.18, 23.98], [-2.54, -1.68, 23.98], [-0.82, -0.61, 23.43], [-5.41, -0.61, 22.24], [-3.08, -0.63, 22.24], [-0.82, -0.62, 21.09], [-2.54, -1.74, 20.53], [-5.97, -10.11, 20.5], [-4.23, -0.63, 19.9], [-1.97, -0.59, 18.93], [-6.48, -0.61, 18.93]], "relaxed_positions_A": [[-5.99, -3.7, 6.99], [-4.28, -5.19, 7.54], [-4.28, -2.6, 8.12], [-5.99, -1.03, 8.65], [-4.28, -4.26, 9.75], [-5.99, -2.67, 10.32], [-5.99, -0.03, 10.97], [-4.28, -1.64, 11.6], [-5.98, -3.68, 12.6], [-4.27, -5.3, 13.22], [-4.27, -2.63, 13.88], [-6.0, -1.06, 14.51], [-4.27, -4.33, 15.49], [-5.81, -2.68, 16.22], [-6.14, -0.05, 16.67], [-4.27, -1.15, 17.55], [-2.56, -3.7, 6.99], [-7.71, -5.19, 7.54], [-0.85, -2.6, 8.12], [-2.57, -1.03, 8.65], [-7.7, -4.26, 9.75], [-2.57, -2.67, 10.32], [-2.57, -0.03, 10.97], [-0.86, -1.64, 11.6], [-2.57, -3.68, 12.59], [-7.7, -5.27, 13.2], [-0.85, -2.63, 13.86], [-2.55, -1.06, 14.51], [-7.69, -4.19, 15.59], [-2.73, -2.67, 16.21], [-2.4, -0.05, 16.67], [-0.84, -2.13, 17.52], [-5.99, -9.01, 6.99], [-4.28, -10.51, 7.54], [-4.28, -7.92, 8.12], [-5.99, -6.34, 8.65], [-4.28, -9.58, 9.75], [-5.99, -7.98, 10.32], [-5.99, -5.35, 10.97], [-4.28, -6.95, 11.6], [-6.0, -9.0, 12.6], [-4.27, -10.6, 13.23], [-4.27, -7.92, 13.83], [-6.03, -6.35, 14.49], [-4.27, -9.45, 15.53], [-6.23, -8.01, 16.2], [-5.98, -5.37, 16.68], [-4.27, -7.02, 16.92], [-9.42, -9.01, 6.99], [-7.71, -10.51, 7.54], [-7.7, -7.92, 8.12], [-2.57, -6.34, 8.65], [-7.7, -9.58, 9.75], [-9.42, -7.98, 10.32], [-2.57, -5.35, 10.97], [-7.71, -6.95, 11.6], [-9.41, -9.0, 12.6], [-7.7, -10.62, 13.23], [-7.7, -7.97, 13.89], [-2.52, -6.35, 14.49], [-7.69, -9.73, 15.53], [-9.15, -8.01, 16.2], [-2.55, -5.37, 16.68], [-7.69, -6.83, 17.65], [-4.26, -9.12, 31.42], [-9.4, -8.07, 30.92], [-9.4, -10.18, 30.92], [-7.68, -9.12, 30.45], [-5.42, -9.12, 29.2], [-3.09, -9.12, 29.19], [-7.68, -9.12, 28.05], [-9.4, -10.19, 27.47], [-9.4, -8.06, 27.47], [-4.26, -9.12, 26.91], [-8.85, -9.12, 25.74], [-6.52, -9.12, 25.74], [-4.26, -9.12, 24.56], [-9.4, -8.06, 23.99], [-9.4, -10.18, 23.99], [-7.68, -9.12, 23.43], [-5.42, -9.12, 22.25], [-3.1, -9.12, 22.25], [-7.68, -9.14, 21.08], [-9.4, -10.11, 20.51], [-9.4, -8.12, 20.49], [-4.26, -9.11, 19.79], [-8.85, -9.14, 18.72], [-6.52, -9.14, 18.72], [-7.68, -7.0, 31.42], [-5.97, -5.94, 30.92], [-5.97, -8.05, 30.92], [-4.25, -7.0, 30.45], [-8.85, -7.0, 29.2], [-6.52, -7.0, 29.19], [-4.26, -6.99, 28.05], [-5.97, -8.06, 27.47], [-5.97, -5.93, 27.47], [-7.68, -6.99, 26.91], [-5.42, -7.0, 25.74], [-3.09, -6.99, 25.74], [-7.68, -6.99, 24.56], [-5.97, -5.93, 23.99], [-5.97, -8.06, 23.99], [-4.26, -7.0, 23.42], [-8.86, -7.0, 22.25], [-6.51, -7.0, 22.24], [-4.26, -7.01, 21.05], [-5.96, -8.12, 20.49], [-5.95, -5.91, 20.54], [-7.69, -7.01, 19.96], [-5.51, -6.99, 18.82], [-3.02, -6.98, 18.82], [-4.26, -4.87, 31.42], [-2.55, -3.82, 30.92], [-2.54, -5.92, 30.92], [-7.68, -4.87, 30.45], [-5.42, -4.87, 29.2], [-3.09, -4.87, 29.19], [-7.68, -4.87, 28.05], [-2.54, -5.93, 27.47], [-2.54, -3.81, 27.47], [-4.26, -4.87, 26.91], [-2.0, -4.87, 25.74], [-6.52, -4.87, 25.74], [-4.26, -4.87, 24.56], [-2.54, -3.81, 23.99], [-2.54, -5.93, 23.99], [-7.68, -4.87, 23.45], [-5.41, -4.87, 22.26], [-3.1, -4.87, 22.26], [-7.68, -4.85, 21.13], [-2.57, -5.91, 20.54], [-2.56, -3.8, 20.54], [-4.26, -4.87, 19.82], [-1.96, -4.86, 18.93], [-6.55, -4.86, 18.93], [-7.68, -2.74, 31.42], [-5.97, -1.69, 30.92], [-5.97, -3.8, 30.92], [-4.25, -2.74, 30.45], [-2.0, -2.75, 29.2], [-6.52, -2.74, 29.19], [-4.26, -2.74, 28.05], [-5.97, -3.81, 27.47], [-5.97, -1.68, 27.47], [-7.68, -2.74, 26.91], [-5.42, -2.74, 25.74], [-3.09, -2.74, 25.74], [-7.68, -2.74, 24.56], [-5.97, -1.68, 23.99], [-5.97, -3.81, 23.99], [-4.26, -2.74, 23.43], [-2.0, -2.74, 22.26], [-6.52, -2.74, 22.26], [-4.26, -2.76, 21.06], [-5.96, -3.8, 20.54], [-5.97, -1.73, 20.54], [-7.68, -2.74, 19.89], [-5.47, -2.79, 18.77], [-3.04, -2.79, 18.77], [-4.26, -0.62, 31.42], [-5.97, -10.19, 30.92], [-2.54, -1.67, 30.92], [-0.83, -0.62, 30.45], [-5.42, -0.62, 29.2], [-3.09, -0.62, 29.19], [-0.83, -0.62, 28.05], [-2.54, -1.68, 27.47], [-5.97, -10.18, 27.47], [-4.26, -0.62, 26.91], [-2.0, -0.62, 25.74], [-6.52, -0.62, 25.74], [-4.26, -0.62, 24.56], [-5.97, -10.18, 23.99], [-2.54, -1.68, 23.99], [-0.83, -0.62, 23.44], [-5.42, -0.61, 22.24], [-3.09, -0.61, 22.24], [-0.83, -0.59, 21.1], [-2.55, -1.72, 20.54], [-5.97, -10.11, 20.51], [-4.26, -0.62, 19.88], [-2.01, -0.6, 18.93], [-6.5, -0.6, 18.93]], "largest_force_eV_per_A": 0.016}, "run_times": ["structure search with the learned potential PET-MAD and D3 (184 atoms): 342 s on 16 vCPUs (AMD EPYC).", "r²SCAN+rVV10 relaxation of a slab in our DFT code, 5 runs (64 to 184 atoms): 73 to 859 s each on 16 vCPUs (AMD EPYC).", "r²SCAN+rVV10 single point of a slab in our DFT code, 2 runs (184 atoms): 293 to 469 s each on 60 vCPUs (AMD EPYC, Intel Xeon).", "r²SCAN+rVV10 single point of a slab in our DFT code, 3 runs (64 to 120 atoms): 93 to 218 s each on 16 vCPUs (AMD EPYC, Intel Xeon)."]}